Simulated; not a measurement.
{"material": "amorphous Ta₇₄Al₁₆Zr₁₀ oxide", "nominal_atomic_percent": {"Al": 4.86, "O": 69.6, "Ta": 22.49, "Zr": 3.04}, "how_its_cells_were_made": "The learned potential PET-MAD-S 1.6 cooled 6 melts of about 102 atoms (starting temperature 4100 to 4500 K) at 91 to 99 K/ps, with its pressure corrected to DFT's, to 45% of their starting temperature, and then to 300 K in a few ps. VASP, in r²SCAN+rVV10 without spin, then relaxed each glass's atoms and volume at 0 K. Springs kept the hot anions from pairing. So fast a quench leaves more disorder than a real glass has, and the composition may really crystallise or unmix.", "cell": "Number 6 of 6. One cell's values scatter about the glass's.", "atoms_in_the_cell": {"Al": 5, "O": 71, "Ta": 23, "Zr": 3}, "structure": {"method": "A learned potential's quench, last relaxed in r²SCAN+rVV10 by our DFT code.", "cubic_cell_side_angstrom": 11.15, "positions_angstrom": {"Al": [[11.0, 10.95, 1.25], [6.82, 5.07, 6.49], [9.03, 7.16, 6.38], [6.38, 8.5, 6.96], [8.61, 10.29, 6.55]], "O": [[3.0, 9.26, 9.41], [4.29, 4.51, 2.8], [6.2, 2.68, 3.36], [1.69, 2.29, 1.35], [2.04, 0.09, 7.69], [1.52, 4.45, 10.66], [6.32, 9.7, 5.43], [2.02, 2.86, 7.17], [6.37, 7.08, 1.0], [2.05, 6.71, 9.36], [0.1, 4.02, 3.86], [1.9, 8.27, 7.29], [6.26, 1.67, 9.83], [5.29, 4.75, 5.37], [2.89, 10.41, 2.74], [3.85, 0.13, 0.22], [1.86, 1.81, 9.77], [9.21, 6.26, 2.21], [10.94, 0.01, 2.97], [8.5, 0.33, 9.57], [9.51, 1.64, 4.99], [7.69, 2.15, 0.75], [6.16, 4.58, 8.05], [4.54, 8.36, 6.88], [3.5, 6.13, 0.8], [0.93, 5.36, 6.03], [7.64, 3.63, 5.79], [8.02, 0.79, 2.89], [8.05, 3.38, 9.41], [8.2, 8.63, 6.97], [8.95, 10.24, 4.78], [3.91, 10.69, 5.43], [10.26, 10.84, 6.8], [6.8, 5.2, 2.55], [10.52, 3.31, 6.65], [4.69, 2.11, 1.2], [0.96, 1.54, 5.03], [8.09, 7.99, 10.34], [1.52, 10.89, 0.75], [4.22, 2.95, 8.98], [4.72, 2.08, 5.92], [10.83, 9.27, 9.24], [7.27, 0.06, 7.33], [3.56, 1.77, 3.42], [8.51, 5.66, 7.16], [10.87, 6.85, 10.89], [5.73, 10.98, 2.63], [10.32, 3.76, 0.75], [5.68, 7.11, 3.77], [6.52, 10.23, 10.89], [10.97, 5.44, 8.55], [5.03, 7.15, 9.55], [6.88, 0.92, 5.03], [2.7, 3.92, 4.9], [10.69, 7.58, 6.84], [7.63, 8.83, 2.75], [3.2, 6.18, 7.16], [1.79, 8.19, 0.7], [0.83, 5.65, 1.83], [10.41, 1.2, 0.33], [5.66, 4.47, 11.12], [1.0, 9.94, 5.25], [4.55, 8.76, 0.52], [8.43, 6.87, 4.72], [6.24, 9.17, 8.67], [4.84, 0.41, 8.06], [8.87, 3.63, 3.1], [6.31, 6.8, 6.43], [10.44, 2.74, 9.5], [10.07, 9.53, 0.86], [3.11, 7.94, 4.45]], "Ta": [[6.15, 8.31, 10.66], [3.58, 7.62, 8.4], [5.91, 3.54, 9.5], [1.0, 6.46, 7.48], [6.56, 11.08, 9.19], [5.22, 5.5, 1.47], [3.05, 1.04, 1.71], [2.71, 9.71, 4.44], [8.02, 2.55, 4.35], [5.45, 0.39, 6.2], [2.9, 1.72, 8.23], [9.92, 8.37, 10.6], [10.31, 4.75, 2.33], [1.66, 6.31, 0.27], [6.3, 1.49, 1.89], [0.87, 3.45, 5.49], [2.93, 9.59, 0.09], [7.52, 6.91, 3.1], [8.9, 1.9, 10.47], [4.31, 3.33, 4.33], [0.71, 2.85, 10.92], [7.25, 10.37, 3.75], [10.77, 0.24, 4.78]], "Zr": [[4.52, 6.7, 5.4], [9.56, 4.17, 8.09], [0.7, 9.82, 7.58]]}}, "density": {"method": "The volume that VASP's r²SCAN+rVV10 gave after the learned potential's quench.", "known_error": "It was 4% from the measured density (root mean square) in 45 oxide glasses and dense films.", "g_per_cm3": 6.83}, "thermal_conductivity": {"method": "Calculated by the harmonic theory of Allen and Feldman, in r²SCAN+rVV10 without spin, by our plane-wave PAW DFT code. That relaxed the cell's atoms again at its volume, to 0.003 eV/Å, and found its force constants by perturbation theory, at 500 eV and Γ. They were interpolated to 4×4×4 wavevectors, with the long-ranged forces of the Born charges. A mode's diffusivity sums its couplings to the others by the heat flux, and we gave that sum's delta function a Gaussian's standard deviation of 1.1 meV, which is four spacings of the lower half of the modes. The modes have Bose–Einstein statistics, and the structure is frozen at every temperature. Anharmonicity, the long free paths of sound waves, any electrons' heat and a film's interfaces are left out.", "known_error": "It usually reads low, and it failed its check on films. For about 55 bulk oxide glasses at room temperature, it gave a median 0.8 of the measured value, and 0.65 to 1.1 for eight in ten. About a quarter of those were measured as diffusivities, which we multiplied by our own heat capacities. For 19 oxide and nitride films the median was 0.8 too, but that range was 0.5 to 1.6, and it predicted the changes between one laboratory's films no better than assuming none. In–Zn and In–Ga–Zn oxides read 0.45 to 0.75, and no oxide of Hf or Zr could be checked. Other temperatures are nearly unchecked, and the cold values can be much lower still, as Si₃N₄'s was at 100 K.", "at_300_k_w_per_m_k": 0.686, "along_x_y_and_z_at_300_k_w_per_m_k": [0.724, 0.679, 0.656], "by_temperature_w_per_m_k": {"100 K": 0.35, "150 K": 0.476, "200 K": 0.568, "250 K": 0.636, "300 K": 0.686, "400 K": 0.754, "500 K": 0.793, "600 K": 0.818}}, "dielectric_response": {"method": "Perturbation theory in r²SCAN+rVV10 by our DFT code, on a shifted 2×2×2 mesh, with the ions' part from the harmonic modes at Γ. One soft mode can dominate that part in a cell.", "known_error": "These weren't themselves checked against measurements. In 356 oxide cells both constants were a median 2% above those of a method in VASP, whose static constant erred by about 25% against measured oxides. That one was 1.6 to 1.8 times too high for five of nine films with much La or Zr, and only 0.4 to 0.6 of the four highest measured constants, those of Nb₂O₅, SrTa₂O₆, LaLuO₃ and a bismuth borate.", "electronic_dielectric_constant": 4.11, "static_dielectric_constant": 19.0, "mean_born_charges_e": {"Al": 3.26, "O": -2.43, "Ta": 6.1, "Zr": 5.27}}, "run_times": ["r²SCAN+rVV10 relaxation, perturbation theory with a field and Allen–Feldman sums in our DFT code (102 atoms): 613 s on 16 vCPUs (AMD EPYC)."]}